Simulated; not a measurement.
{"material": "amorphous SiO₂/largely crystalline HfO₂ with an oxide layer of 50% Dy and 50% Y", "family": "dipole layers between amorphous silica and largely crystalline hafnia", "design": {"dopant": "Dy", "codopant": "Y", "share": 50}, "added_cations_1e14_per_cm2": {"Dy": 3.63, "Y": 3.63}, "method": "Learned potentials made this structure. NEP89 quenched the two films, and PET-MAD relaxed them, and then, with every mass set to 25 u, melted the middle of the stack at 5000 K, held it at 3200 K for 4.5 ps, cooled it to 1400 K in 9 ps and then to 100 K, and relaxed it. r²SCAN in our DFT code at 500 eV (PAW, Γ point, dipole correction) then relaxed it for up to 12 steps, towards 0.12 eV/Å. Atoms tagged 0 stayed where the potentials put them, and those tagged 2 moved as one body. The undoped stacks' and crystalline oxides' values were calculated beforehand in our DFT code, with the same PAW files. A threshold shift is the vacuum step of a blank, which is the same stack with a layer of HfO₂, less this stack's. The learned potential is poor for open 4f shells, so it melted Y in place of Dy, and only the DFT relaxation tells the two apart. There Dy is trivalent, with its 4f electrons held in the core, so their levels are left out of the gap.", "check_against_measurements": "This method missed its check: for six elements, differences between mean shifts were 0.32 V off, where 0.25 was allowed and predicting no change gives 0.44. That supports a large change's direction, and not its size. The other quantities are unchecked. Measured with Dy alone, in other stacks: about −0.25 V from a 1 nm cap, of which an unknown share reached the interface (Van Elshocht et al., Journal of Vacuum Science and Technology B 27, 209, 2009). Measured with Y alone, in other stacks: −0.14 V for 0.1 nm of its oxide, and −0.22 V for 0.7 nm (Zheng et al., IEEE Transactions on Electron Devices, 2022).", "limits": "There is no silicon channel, gate metal or fixed charge, and the layer was put at the interface by hand. The potentials have no explicit long-range electrostatics. PET-MAD's energies favour large dipoles more than r²SCAN's do, so it probably exaggerates differences between layers. The slab's free faces can set its gap. The melt's height is fixed by an assumed volume for each oxide, which the added thickness mostly repeats.", "note": "This is one small glass. Its step scatters from glass to glass by 0.6 to 1.2 V, depending on the layer, so only the mean of many is a prediction. A state's shares are as our DFT code divides it among the atoms, and another division would give other shares.", "caution": "Some of these results are doubtful; see the notes after them.", "zero_of_the_shifts": "The blank only adds HfO₂ to HfO₂, which should shift nothing, yet its vacuum step lies 0.26 ± 0.05 V from that of the stack with no layer, for an unknown cause. So the zero of these shifts is unsure by about that much, and those from the blank were mostly more negative than the measured ones.", "threshold_shift_of_all_cells_V": {"mean": -0.301, "standard_error": 0.07, "cells": 128, "mean_from_the_stack_with_no_layer": -0.036}, "r2SCAN": {"vacuum_step_hafnia_less_silica_eV": -1.507, "slab_gap_eV": 4.349, "highest_filled_state_shares": {"O": 0.94, "Si": 0.01, "Hf": 0.02, "Y": 0.02, "Dy": 0.01}, "lowest_empty_state_shares": {"O": 0.42, "Si": 0.01, "Hf": 0.55, "Y": 0.01, "Dy": 0.01}, "threshold_shift_V": 0.739, "largest_force_left_eV_per_angstrom": 0.099, "dopants": {"Dy": {"effective_coordination_number": 5.44, "oxygen_bond_angstrom": 2.262, "share_of_its_oxygens_on_Si": 0.43, "share_of_its_oxygens_on_Hf": 0.62}, "Y": {"effective_coordination_number": 5.14, "oxygen_bond_angstrom": 2.284, "share_of_its_oxygens_on_Si": 0.47, "share_of_its_oxygens_on_Hf": 0.47}}, "Si_O_Si_bridges": 41, "oxygens_on_one_Si": 14, "O_O_bonds": 0}, "structure_from_the_learned_potentials": {"cell_angstrom": [10.5, 10.5, 29.0], "elements": "O Si Si O O Si Si O O Si O O O O O O Si Si O O O O O Si O O O O O Si O O Si Si Si O O O O O Si O Si O O Si O Si O O O O O O Si Si Si O Si O Si O O O O O Si Si Si O O O O O Hf O O O O O Hf O Hf O Hf O O O O Hf O O O O O Hf O Hf Hf O Hf O O Hf Hf O O O O Hf O O Hf O O Hf Hf O Hf Hf O Hf Hf O O O Hf O O O O Hf O Hf O O Hf Hf O O O O O O O Y O O O Dy O Y O O O O Y O Dy Dy O O Dy Y", "tags": "10001001011011011111001100001111101001110010110010011001110010110010011122221221212122121122222112222121121211221221121211111121211221122211111111111111111111111111", "positions_angstrom": [[1.97, 2.018, 14.745], [0.858, 0.258, 6.447], [0.683, 7.931, 6.099], [0.767, 7.976, 7.729], [5.572, 4.905, 14.046], [5.648, 7.048, 6.353], [1.409, 3.101, 6.512], [0.516, 3.989, 12.65], [6.904, 7.275, 5.301], [4.31, 1.576, 11.323], [10.165, 8.63, 12.144], [8.52, 2.298, 7.974], [5.221, 2.952, 11.541], [6.272, 9.866, 13.88], [2.857, 6.079, 7.818], [5.346, 0.299, 11.569], [1.311, 6.576, 14.862], [6.842, 2.827, 11.711], [7.354, 4.431, 11.643], [2.218, 8.842, 9.739], [10.346, 3.455, 6.254], [1.143, 9.414, 5.565], [3.19, 1.416, 12.464], [9.619, 9.965, 11.381], [4.306, 6.373, 5.697], [8.108, 4.556, 6.753], [7.948, 8.412, 7.386], [8.141, 2.042, 5.501], [7.951, 9.951, 11.688], [8.06, 2.909, 9.339], [9.261, 3.796, 10.025], [1.845, 5.526, 10.444], [1.729, 4.357, 11.673], [8.178, 8.204, 5.765], [6.749, 0.136, 12.53], [1.36, 10.481, 7.969], [1.685, 6.778, 5.571], [3.673, 4.089, 9.228], [6.106, 9.333, 9.318], [9.443, 6.139, 11.487], [8.206, 0.493, 6.055], [6.148, 6.028, 7.501], [3.353, 1.342, 14.101], [6.993, 0.261, 7.149], [0.776, 6.629, 13.328], [9.908, 7.153, 12.646], [1.627, 2.932, 8.099], [8.802, 3.104, 6.578], [10.104, 9.647, 9.804], [5.395, 8.51, 7.083], [6.852, 3.969, 9.004], [10.148, 0.776, 12.129], [4.283, 6.504, 10.07], [9.749, 0.4, 6.569], [2.838, 5.842, 6.224], [2.654, 2.83, 9.381], [8.581, 5.148, 10.619], [1.816, 3.009, 10.733], [6.639, 9.308, 7.818], [1.596, 1.596, 5.879], [8.843, 7.102, 15.329], [2.412, 4.269, 5.939], [3.08, 4.672, 12.599], [7.446, 1.966, 10.463], [9.667, 7.594, 5.575], [8.064, 9.692, 5.06], [3.108, 5.628, 9.368], [0.899, 9.18, 8.82], [7.376, 5.182, 8.07], [8.131, 6.008, 9.292], [8.685, 7.15, 13.729], [3.656, 1.553, 9.82], [4.565, 6.591, 22.129], [4.234, 8.34, 23.94], [3.086, 10.091, 23.514], [7.043, 4.841, 23.893], [7.183, 1.637, 16.179], [9.488, 8.344, 23.937], [7.086, 10.094, 21.934], [9.261, 3.256, 15.434], [0.422, 1.341, 22.407], [3.487, 6.9, 18.779], [5.679, 4.84, 22.415], [8.34, 1.622, 19.415], [3.089, 3.09, 23.511], [1.791, 4.846, 23.89], [0.972, 8.364, 20.127], [7.092, 6.585, 21.932], [0.612, 2.713, 17.826], [1.496, 1.241, 16.723], [4.562, 3.091, 22.121], [4.56, 10.094, 22.129], [9.813, 6.594, 22.124], [1.79, 1.341, 23.88], [9.487, 4.846, 23.94], [1.869, 10.222, 19.841], [3.644, 9.738, 19.101], [8.342, 6.591, 23.517], [5.677, 1.343, 22.419], [9.485, 1.337, 23.935], [8.34, 3.092, 23.522], [2.804, 4.474, 19.089], [1.837, 3.095, 21.927], [4.609, 1.242, 18.686], [4.257, 8.548, 14.405], [7.092, 3.092, 21.936], [8.168, 3.625, 17.755], [9.813, 3.095, 22.132], [8.334, 8.352, 16.164], [8.876, 1.766, 17.181], [9.806, 10.091, 22.119], [7.046, 8.341, 23.886], [1.52, 3.031, 19.802], [1.837, 10.088, 21.927], [1.841, 6.591, 21.927], [7.307, 3.348, 19.701], [7.343, 6.683, 19.888], [4.231, 1.346, 23.94], [4.672, 5.015, 18.53], [3.089, 6.59, 23.515], [3.007, 1.624, 19.811], [7.433, 10.279, 19.676], [1.676, 6.406, 19.657], [1.07, 10.176, 17.948], [8.38, 5.031, 19.878], [0.62, 4.777, 20.339], [0.428, 4.845, 22.413], [4.619, 7.788, 12.567], [1.793, 8.343, 23.884], [8.536, 10.313, 17.791], [8.472, 8.355, 19.537], [8.34, 10.09, 23.516], [7.043, 1.345, 23.895], [4.9, 8.312, 18.384], [5.911, 8.378, 20.22], [4.233, 4.837, 23.934], [0.426, 8.345, 22.409], [5.675, 8.342, 22.415], [10.241, 0.888, 15.814], [5.938, 1.167, 20.324], [5.816, 4.949, 20.29], [0.562, 1.276, 20.317], [3.336, 10.263, 14.465], [3.453, 1.368, 17.066], [4.54, 2.294, 14.559], [4.282, 8.706, 10.327], [6.001, 10.18, 18.18], [1.487, 5.103, 15.512], [4.837, 4.652, 16.607], [3.592, 4.231, 14.865], [6.106, 6.602, 18.273], [10.089, 4.742, 16.918], [0.369, 6.494, 18.211], [10.5, 7.221, 15.689], [2.72, 7.366, 14.931], [8.314, 5.732, 15.957], [5.011, 5.597, 12.129], [5.548, 3.074, 18.579], [9.96, 8.587, 17.879], [10.382, 2.223, 13.76], [5.103, 8.548, 16.253], [7.161, 1.767, 12.918], [6.888, 9.982, 16.083], [6.874, 3.896, 15.71]]}, "structure_after_r2SCAN": {"cell_angstrom": [10.5, 10.5, 29.0], "elements": "O Si Si O O Si Si O O Si O O O O O O Si Si O O O O O Si O O O O O Si O O Si Si Si O O O O O Si O Si O O Si O Si O O O O O O Si Si Si O Si O Si O O O O O Si Si Si O O O O O Hf O O O O O Hf O Hf O Hf O O O O Hf O O O O O Hf O Hf Hf O Hf O O Hf Hf O O O O Hf O O Hf O O Hf Hf O Hf Hf O Hf Hf O O O Hf O O O O Hf O Hf O O Hf Hf O O O O O O O Y O O O Dy O Y O O O O Y O Dy Dy O O Dy Y", "tags": "10001001011011011111001100001111101001110010110010011001110010110010011122221221212122121122222112222121121211221221121211111121211221122211111111111111111111111111", "positions_angstrom": [[2.08, 2.096, 14.489], [0.858, 0.258, 6.447], [0.683, 7.931, 6.099], [0.767, 7.976, 7.729], [5.709, 4.812, 13.845], [5.648, 7.048, 6.353], [1.409, 3.101, 6.512], [0.54, 4.086, 12.526], [6.904, 7.275, 5.301], [4.414, 1.602, 11.169], [10.294, 8.735, 12.085], [8.52, 2.298, 7.974], [5.302, 2.985, 11.437], [6.283, 9.901, 13.736], [2.857, 6.079, 7.818], [5.465, 0.358, 11.425], [1.463, 6.6, 14.675], [6.915, 2.876, 11.69], [7.492, 4.459, 11.61], [2.201, 8.837, 9.747], [10.346, 3.455, 6.254], [1.143, 9.414, 5.565], [3.264, 1.327, 12.255], [9.664, 10.016, 11.298], [4.306, 6.373, 5.697], [8.108, 4.556, 6.753], [7.948, 8.412, 7.386], [8.141, 2.042, 5.501], [8.018, 9.96, 11.641], [8.101, 2.946, 9.326], [9.334, 3.844, 9.932], [1.872, 5.536, 10.373], [1.8, 4.395, 11.602], [8.178, 8.204, 5.765], [6.808, 0.187, 12.418], [1.36, 10.481, 7.969], [1.685, 6.778, 5.571], [3.721, 4.103, 9.174], [6.116, 9.323, 9.315], [9.599, 6.229, 11.313], [8.206, 0.493, 6.055], [6.148, 6.028, 7.501], [3.427, 1.324, 13.881], [6.993, 0.261, 7.149], [0.949, 6.697, 13.136], [10.065, 7.222, 12.489], [1.627, 2.932, 8.099], [8.802, 3.104, 6.578], [10.081, 9.647, 9.733], [5.395, 8.51, 7.083], [6.852, 3.969, 9.004], [10.172, 0.87, 11.964], [4.314, 6.519, 10.017], [9.749, 0.4, 6.569], [2.838, 5.842, 6.224], [2.708, 2.841, 9.326], [8.688, 5.192, 10.56], [1.927, 3.016, 10.712], [6.639, 9.308, 7.818], [1.596, 1.596, 5.879], [8.986, 7.15, 15.137], [2.412, 4.269, 5.939], [3.16, 4.703, 12.509], [7.544, 2.001, 10.465], [9.667, 7.594, 5.575], [8.064, 9.692, 5.06], [3.148, 5.63, 9.334], [0.899, 9.18, 8.82], [7.376, 5.182, 8.07], [8.145, 6.025, 9.256], [8.815, 7.166, 13.541], [3.751, 1.582, 9.676], [4.693, 6.698, 21.832], [4.363, 8.447, 23.643], [3.214, 10.198, 23.217], [7.172, 4.948, 23.597], [7.305, 1.702, 15.979], [9.616, 8.451, 23.64], [7.214, 10.201, 21.637], [9.352, 3.319, 15.226], [0.55, 1.448, 22.11], [3.616, 7.006, 18.516], [5.807, 4.947, 22.118], [8.468, 1.705, 19.174], [3.217, 3.197, 23.214], [1.919, 4.953, 23.593], [1.097, 8.473, 19.833], [7.22, 6.692, 21.635], [0.759, 2.789, 17.551], [1.622, 1.312, 16.453], [4.69, 3.198, 21.824], [4.689, 10.201, 21.832], [9.942, 6.701, 21.827], [1.918, 1.448, 23.583], [9.615, 4.953, 23.643], [2.012, 10.334, 19.562], [3.774, 9.867, 18.789], [8.47, 6.698, 23.22], [5.805, 1.45, 22.122], [9.613, 1.444, 23.638], [8.469, 3.199, 23.225], [2.932, 4.589, 18.802], [1.965, 3.202, 21.631], [4.741, 1.351, 18.404], [4.361, 8.616, 14.26], [7.22, 3.198, 21.639], [8.32, 3.697, 17.53], [9.941, 3.202, 21.835], [8.499, 8.428, 15.943], [9.012, 1.842, 16.945], [9.935, 10.198, 21.822], [7.174, 8.448, 23.589], [1.678, 3.131, 19.512], [1.965, 10.195, 21.63], [1.969, 6.698, 21.63], [7.43, 3.435, 19.43], [7.475, 6.773, 19.601], [4.359, 1.452, 23.643], [4.8, 5.131, 18.255], [3.217, 6.697, 23.218], [3.159, 1.721, 19.566], [7.559, 10.367, 19.412], [1.809, 6.498, 19.382], [1.227, 10.25, 17.669], [8.507, 5.131, 19.601], [0.752, 4.865, 20.044], [0.556, 4.952, 22.116], [4.717, 7.809, 12.454], [1.922, 8.45, 23.587], [8.682, 10.393, 17.556], [8.602, 8.444, 19.277], [8.468, 10.197, 23.219], [7.171, 1.452, 23.598], [5.02, 8.41, 18.136], [6.043, 8.492, 19.945], [4.362, 4.944, 23.638], [0.554, 8.452, 22.112], [5.803, 8.449, 22.118], [10.362, 0.954, 15.56], [6.068, 1.286, 20.036], [5.946, 5.046, 20.006], [0.7, 1.38, 20.014], [3.32, 10.276, 14.356], [3.559, 1.602, 16.816], [4.656, 2.233, 14.3], [4.278, 8.704, 10.294], [6.131, 10.287, 17.911], [1.622, 5.119, 15.308], [4.971, 4.738, 16.359], [3.706, 4.155, 14.707], [6.229, 6.704, 18.0], [10.225, 4.807, 16.721], [0.495, 6.583, 17.96], [10.639, 7.246, 15.478], [2.852, 7.407, 14.8], [8.44, 5.798, 15.784], [5.103, 5.626, 12.01], [5.695, 3.181, 18.289], [10.117, 8.675, 17.653], [10.461, 2.283, 13.583], [5.253, 8.623, 16.047], [7.224, 1.794, 12.875], [7.045, 10.042, 15.877], [7.023, 3.951, 15.512]]}, "notes_on_the_results": {"known_limit": "Where our DFT code holds a lanthanide's 4f shell in the core, it uses pslibrary's PAW files with an added f projector. That projector was set by agreement with VASP, so a repeat in VASP isn't wholly independent. "}, "run_times": ["melt and quench of 2 cells with the learned potential PET-MAD, 64 runs (164 atoms): 2,441 to 5,552 s each on 4 vCPUs (AMD EPYC, Intel Xeon).", "r²SCAN relaxation in our DFT code, 128 runs (164 atoms): 108 to 2,228 s each on 16 vCPUs (AMD EPYC, Intel Xeon).", "HSE06 single point in our DFT code, 4 runs (164 atoms): 458 to 1,429 s each on 16 vCPUs (AMD EPYC, Intel Xeon)."]}